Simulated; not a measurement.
{"title": "Ligand exchange on a hydrogen-ended face, on Si(100)-(2×1), with one H on each dimer atom: CoCp(CO)₂ binds at Si–H and loses Cp as CpH", "sort": "ligand exchange on a hydrogen-ended face", "process": "Steps of this sort occur in a precursor's half-cycle of atomic layer deposition. These molecules and this surface are one of many combinations that were calculated for comparison, and need not be a working process.", "equation": "Si–H* + CoCp(CO)₂ → Si–Co(CO)₂* + CpH", "notation": "A star marks what is bound to the surface. Cp is cyclopentadienyl and CO is carbonyl.", "surface": "Si(100)-(2×1), with one H on each dimer atom", "molecules": ["CoCp(CO)₂, dicarbonyl(cyclopentadienyl)cobalt", "CpH, cyclopentadiene"], "series": [{"series": "on several surfaces: CoCp(CO)₂ binds at X–H and loses Cp as CpH", "what_changes": "the surface", "here": "Si(100)-(2×1), with one H on each dimer atom"}, {"series": "on Si(100)-(2×1), with one H on each dimer atom: a precursor of Co binds at Si–H and loses Cp as CpH", "what_changes": "the rest of the precursor", "here": "CoCp(CO)₂"}], "method": {"slab": "The slab was cut from the bulk crystal, with 7 atomic layers and an H-capped back. The lowest 2 layers and their H are held. The cell has r²SCAN+rVV10's own lattice constants. This is the flat monohydride, whereas a wafer that was last cleaned in HF is rougher and richer in H. For this record DFT relaxed all but the 32 held atoms of the slab's 80 (Si₅₆H₂₄), in a periodic cell of 10.87 by 10.87 Å at 90° (1.18 nm²) that is 27.5 Å high.", "dft": "Plane-wave PAW DFT in our DFT code, with a cutoff of 540 eV (around which the plane waves fade out), a 2×2 mesh of k-points shifted from Γ by 0.5 and 0.5 of a step, Gaussian smearing of 0.01 eV and a dipole correction. Each gas is one molecule in a box, at the same cutoff. Structures were converged on r²SCAN+rVV10's own forces, to 0.03 eV/Å unless a doubt says otherwise, by our optimiser, in which a learned potential only chooses the next point. Each energy is then a single point with a search for lower electronic states, magnetic ones included. The values in HSE06-D3(BJ), rev-vdW-DF2 and RPBE are such single points on r²SCAN+rVV10's structures, and not those methods' own minima or saddles. RPBE has no dispersion term, so can put a state that dispersion binds, as it does a large adsorbed molecule, far too high.", "search": "Paths were searched with the potential PET-MAD (PET-MAD-S 1.6, learned from r²SCAN without spin), with D3(BJ) added. From 2 choices of reacting atoms it relaxed 196 poses with the bonds half made, tried to climb from 8 of them to saddles, and drove the bonds from 20 other starts, and found 16 paths, repeats included. A second learned potential made 133 further searches for saddles and relaxed 200 poses of the adsorbed gas. 5 of the lowest paths were then tried in DFT. The record gives one that runs downhill from the gas if there is one, and otherwise the lowest, preferring those without side reactions. Each saddle has a negative curvature in DFT, and was followed down on both sides. A lower path, or another reaction altogether, may exist. Any barrier between the gas and the path's start wasn't searched for in DFT.", "clusters": "A value “on a cluster” is the slab's in HSE06-D3(BJ), plus the named method's less HSE06-D3(BJ)'s on C7H23CoO2Si10, which is cut from each structure around the reacting atoms, with H on its 14 cut bonds. A gas is its own cluster. Those runs are our DFT code's, all-electron and scalar-relativistic, with the functionals in x2c-TZVPPall with added diffuse functions, and with no counterpoise correction. Whatever the cluster leaves out, such as most of a molecule's binding by dispersion, stays the hybrid's. As a test of the cut, the change from r²SCAN+rVV10 to HSE06-D3(BJ) in the reaction energy differs by 0.05 eV between cluster and slab, or 15% of that value.", "zero_point_terms": "They are harmonic, from the vibrations of 17 atoms at and around the reacting bonds, with all the others held. Each is for r²SCAN+rVV10's own states, and needn't suit a method whose value is between others. None is given for a value whose free molecule isn't wholly among those atoms.", "warnings": "The optimiser's points go through the program's interface for dynamics, which can warn of a trajectory's energy whenever the search jumps to an unrelated structure. A real change of electronic state at a given structure shows against its single point, and is then listed as a doubt."}, "known_errors": ["This sort of step hasn't been checked against measurements. Where 17 of our saddles' energies from the gas were set against experiments, mostly for small molecules on silicon and metals, r²SCAN+rVV10 was off by 0.38 eV on average (70% of their mean size), and too low in 16. On the same structures the error was 0.30 eV (55%) in rev-vdW-DF2, 0.28 eV (51%) in RPBE.", "In 97 random steps of this kind, searched with one potential, a second search with twice the tries found a path more than 0.1 eV lower, or one with no barrier, in 16, where barriers averaged 0.9 eV. Three slower ones hadn't ended, and neither search can find a mechanism that wasn't among its routes.", "On our structures, mostly of non-metals, VASP's single points repeated 133 of r²SCAN+rVV10's barriers to 0.008 eV on average (1% of their mean size), and 159 reaction energies to 0.012 eV (1%). A finer k-mesh moved such values by under 0.01 eV on average (under 1%), and by 0.17 eV at most.", "Energies are electronic ones, extrapolated to no smearing, with no zero-point, thermal or entropy terms and no spin–orbit coupling. They hold for this slab and coverage, and the slab's size wasn't varied for this case."], "doubts": ["Some of these results are doubtful; see the notes after them."], "reacting_bonds": {"site_and_mechanism": "at a SiH bonded to three Si, with that group's own hydrogen", "bonds_to_form": ["H79–C82", "Co81–Si55"], "bonds_to_break": ["Si55–H79"], "bonds_free_to_break_or_stay": ["Co81–C82", "Co81–C83", "Co81–C84", "Co81–C85", "Co81–C86"]}, "outcome": "Two saddles were found on the path.", "values": [{"quantity": "barrier, for a part of the step", "definition": "The energy of saddle 2 less that of the adsorbed complex. It's the path's largest rise from a minimum to a later saddle. The path itself starts 0.08 eV above the latter, and no barrier between those two was calculated.", "eV": {"r²SCAN+rVV10": 1.32, "HSE06-D3(BJ)": 1.52, "rev-vdW-DF2": 1.25, "RPBE": 1.63, "ωB97M-V on a cluster": 1.8}, "agreement": "The slab's 3 methods with dispersion span 0.27 eV, or 20% of r²SCAN+rVV10's value.", "zero_point_term_to_add_eV": {"r²SCAN+rVV10": -0.06}}, {"quantity": "saddle's energy from the gas, for a part of the step", "definition": "The energy of saddle 2 less that of the reactants apart. It's negative where the saddle lies below the gas's level.", "eV": {"r²SCAN+rVV10": 0.9, "HSE06-D3(BJ)": 1.03, "rev-vdW-DF2": 0.86, "RPBE": 1.97, "ωB97M-V on a cluster": 1.33}, "agreement": "The slab's 3 methods with dispersion agree on the sign, and span 0.17 eV, or 19% of r²SCAN+rVV10's value. RPBE, without dispersion, has the same sign as r²SCAN+rVV10."}, {"quantity": "reverse barrier, for a part of the step", "definition": "The energy of saddle 2 less that of the path's end. It's the largest such rise on the way back from the path's end.", "eV": {"r²SCAN+rVV10": 1.61, "HSE06-D3(BJ)": 1.65, "rev-vdW-DF2": 1.53, "RPBE": 1.49, "ωB97M-V on a cluster": 1.79}, "agreement": "The slab's 3 methods with dispersion span 0.12 eV, or 7% of r²SCAN+rVV10's value.", "zero_point_term_to_add_eV": {"r²SCAN+rVV10": -0.16}}, {"quantity": "largest rise", "definition": "Each method's own largest rise from one state to a later one, between the reactants and the products, among the states that it calculated. In r²SCAN+rVV10 it's from the adsorbed complex to saddle 2.", "eV": {"r²SCAN+rVV10": 1.32, "HSE06-D3(BJ)": 1.52, "rev-vdW-DF2": 1.25, "RPBE": 1.97, "ωB97M-V on a cluster": 1.8}, "agreement": "The slab's 3 methods with dispersion span 0.27 eV, or 20% of r²SCAN+rVV10's value.", "zero_point_term_to_add_eV": {"r²SCAN+rVV10": -0.06}}, {"quantity": "adsorption energy", "definition": "The energy of the adsorbed complex less that of the reactants apart. It's negative where the gas binds, before it reacts. Only places near the reacting sites were searched.", "eV": {"r²SCAN+rVV10": -0.42, "HSE06-D3(BJ)": -0.5, "rev-vdW-DF2": -0.39, "RPBE": 0.34, "ωB97M-V on a cluster": -0.47}, "agreement": "The slab's 3 methods with dispersion agree on the sign, and span 0.11 eV, or 26% of r²SCAN+rVV10's value. RPBE, without dispersion, has the opposite sign to r²SCAN+rVV10."}, {"quantity": "reaction energy", "definition": "The energy of the products apart less that of the reactants apart. It's negative where the step releases energy. The surface after was relaxed from this path's end, and may not be in its lowest form.", "eV": {"r²SCAN+rVV10": 0.35, "HSE06-D3(BJ)": 0.44, "rev-vdW-DF2": 0.3, "RPBE": 0.63, "ωB97M-V on a cluster": 0.64}, "agreement": "The slab's 3 methods with dispersion agree on the sign, and span 0.14 eV, or 40% of r²SCAN+rVV10's value. RPBE, without dispersion, has the same sign as r²SCAN+rVV10."}, {"quantity": "reaction energy before anything leaves", "definition": "The energy of the path's end less that of the reactants apart.", "eV": {"r²SCAN+rVV10": -0.71, "HSE06-D3(BJ)": -0.62, "rev-vdW-DF2": -0.67, "RPBE": 0.49, "ωB97M-V on a cluster": -0.47}, "agreement": "The slab's 3 methods with dispersion agree on the sign, and span 0.09 eV, or 13% of r²SCAN+rVV10's value. RPBE, without dispersion, has the opposite sign to r²SCAN+rVV10."}, {"quantity": "desorption energy of what leaves", "definition": "The energy of the products apart less that of the path's end. It includes the surface's relaxation afterwards, and no barrier to it was searched for.", "eV": {"r²SCAN+rVV10": 1.07, "HSE06-D3(BJ)": 1.06, "rev-vdW-DF2": 0.97, "RPBE": 0.15, "ωB97M-V on a cluster": 1.11}, "agreement": "The slab's 3 methods with dispersion agree on the sign, and span 0.10 eV, or 9% of r²SCAN+rVV10's value. RPBE, without dispersion, has the same sign as r²SCAN+rVV10.", "zero_point_term_to_add_eV": {"r²SCAN+rVV10": -0.1}}], "notes": ["Where two minima follow each other on the path, the saddle between them wasn't located. They can differ in conformation or in bonding.", "A separate search over sites and conformers found no product of this equation alone that lies more than 0.05 eV below this path's.", "No rate is given, since the barrier or the vibrations that were calculated don't support one.", "ωB97M-V on a cluster gave no energy for saddle 1. A closed shell or a doublet on the cluster can't stand for the slab's spin."], "states": {"about": "All of these are r²SCAN+rVV10's, unless a key names another method. An atom's number is its place in the cell, and a bonded neighbour is any atom within about 1.3 times the sum of the covalent radii, which at a saddle can be a mere contact. Energies count from the surface before the step, with any arriving gas far away. An imaginary wavenumber is from DFT's curvature along a direction that the optimiser's model gave, so its size is a lower limit. Stiff vibrations are the harmonic ones above 1300 cm⁻¹, of the atoms around the reacting bonds alone. Bader's charges are left out where their basins were doubtful, and on a slab with covalent bonds between like atoms, where their signs can mislead. Löwdin's are on another scale, and are too positive by the electrons that their orbitals miss, as their mean shows. A slab's gap and edges are those of the whole thin slab at its k-points, surface states and underside included, so they aren't the material's own. Those points omit Γ, so they can overstate even the slab's gap, and serve only to compare states. Where a molecule has no bound empty level, its LUMO is a state of its box. The dipole is the whole cell's, and is positive where its positive end is on top.", "in_order": [{"state": "the surface before the step", "is": "a minimum", "lengths_Å": {"Si55–H79": 1.49}, "stiff_vibrations_per_cm": [2155, 2161], "bonded_neighbours_Å": {"Si55": "H79 1.49, Si42 2.36, Si47 2.36, Si54 2.41", "H79": "Si55 1.49"}, "loewdin_charges_e": {"Si55": 0.15, "H79": -0.04, "mean of all atoms": 0.04}, "gap_eV": {"r²SCAN+rVV10": 1.69, "HSE06-D3(BJ)": 2.12}, "band_edges_from_the_vacuum_eV": {"r²SCAN+rVV10": {"highest_filled": -5.24, "lowest_empty": -3.56}, "HSE06-D3(BJ)": {"highest_filled": -5.49, "lowest_empty": -3.37}}, "dipole_e_Å": 0.04}, {"state": "the arriving gas", "is": "a molecule of CoC₇H₅O₂", "lengths_Å": {"Co81–C82": 2.09, "Co81–C83": 2.05, "Co81–C84": 2.09, "Co81–C85": 2.09, "Co81–C86": 2.06}, "bonded_neighbours_Å": {"Co81": "C92 1.71, C94 1.71, C83 2.05, C86 2.06, C85 2.09, C82 2.09, C84 2.09", "C82": "H87 1.08, C86 1.42, C83 1.42, Co81 2.09", "C83": "H88 1.08, C82 1.42, C84 1.44, Co81 2.05", "C84": "H89 1.08, C85 1.40, C83 1.44, Co81 2.09", "C85": "H90 1.08, C84 1.40, C86 1.44, Co81 2.09", "C86": "H91 1.08, C82 1.42, C85 1.44, Co81 2.06"}, "loewdin_charges_e": {"Co81": 0.74, "C82": -0.22, "C83": -0.19, "C84": -0.21, "C85": -0.21, "C86": -0.2, "mean of all atoms": 0.06}, "homo_lumo_gap_eV": {"r²SCAN+rVV10": 3.02, "HSE06-D3(BJ)": 4.43}}, {"state": "the adsorbed complex", "is": "a minimum off the path, the lowest that was found with the gas whole, which may lie at another site", "energy_eV": -0.42, "lengths_Å": {"Co81–C82": 2.1, "Co81–C83": 2.05, "Co81–C84": 2.09, "Co81–C85": 2.08, "Co81–C86": 2.08, "C92–H76": 2.72, "C92–H79": 2.73}, "bonded_neighbours_Å": {"H76": "Si52 1.49", "H79": "Si55 1.49", "Co81": "C92 1.71, C94 1.72, C83 2.05, C85 2.08, C86 2.08, C84 2.09, C82 2.10", "C82": "H87 1.08, C86 1.41, C83 1.43, Co81 2.10", "C83": "H88 1.08, C84 1.43, C82 1.43, Co81 2.05", "C84": "H89 1.08, C85 1.41, C83 1.43, Co81 2.09", "C85": "H90 1.08, C84 1.41, C86 1.44, Co81 2.08", "C86": "H91 1.08, C82 1.41, C85 1.44, Co81 2.08", "C92": "O93 1.15, Co81 1.71"}, "loewdin_charges_e": {"H76": -0.06, "H79": -0.06, "Co81": 0.75, "C82": -0.21, "C83": -0.19, "C84": -0.21, "C85": -0.2, "C86": -0.2, "C92": 0.16, "mean of all atoms": 0.04}, "gap_eV": {"r²SCAN+rVV10": 1.68, "HSE06-D3(BJ)": 2.11}, "dipole_e_Å": 0.14}, {"state": "the path's start", "is": "a minimum", "energy_eV": -0.34, "lengths_Å": {"H79–C82": 3.1, "Co81–Si55": 4.21, "Si55–H79": 1.49, "Co81–C82": 2.1, "Co81–C83": 2.09, "Co81–C84": 2.06, "Co81–C85": 2.09, "Co81–C86": 2.05}}, {"state": "saddle 1", "is": "a saddle", "energy_eV": 0.89, "lengths_Å": {"H79–C82": 2.82, "Co81–Si55": 2.78, "Si55–H79": 1.59, "Co81–C82": 2.01, "Co81–C83": 2.16, "Co81–C84": 2.74, "Co81–C85": 2.74, "Co81–C86": 2.17}, "angles_deg": {"Si55–H79–C82": 100, "Co81–C82–H79": 34, "H79–Si55–Co81": 30, "C82–Co81–Si55": 92, "C83–Co81–Si55": 107, "C84–Co81–Si55": 139, "C85–Co81–Si55": 148, "C86–Co81–Si55": 119}, "imaginary_wavenumber_per_cm": 85, "bonded_neighbours_Å": {"Si55": "H79 1.59, Si42 2.36, Si47 2.37, Si54 2.42, Co81 2.78", "H79": "Si55 1.59, Co81 1.61", "Co81": "H79 1.61, C94 1.72, C92 1.76, C82 2.01, C83 2.16, C86 2.17, Si55 2.78", "C82": "H87 1.08, C86 1.42, C83 1.42, Co81 2.01", "C83": "H88 1.08, C82 1.42, C84 1.48, Co81 2.16", "C84": "H89 1.08, C85 1.35, C83 1.48", "C85": "H90 1.08, C84 1.35, C86 1.47", "C86": "H91 1.08, C82 1.42, C85 1.47, Co81 2.17"}, "loewdin_charges_e": {"Si55": 0.09, "H79": -0.1, "Co81": 0.78, "C82": -0.23, "C83": -0.23, "C84": -0.13, "C85": -0.16, "C86": -0.17, "mean of all atoms": 0.04}, "gap_eV": {"r²SCAN+rVV10": 1.06, "HSE06-D3(BJ)": 1.8}, "dipole_e_Å": 0.13}, {"state": "intermediate 1", "is": "a minimum", "energy_eV": 0.73, "lengths_Å": {"H79–C82": 3.13, "Co81–Si55": 2.37, "Si55–H79": 1.83, "Co81–C82": 2.01, "Co81–C83": 2.2, "Co81–C84": 2.88, "Co81–C85": 2.9, "Co81–C86": 2.25}, "other_bonds_since_the_reactants": "H79–Co81 formed"}, {"state": "intermediate 2", "is": "a minimum", "energy_eV": 0.63, "lengths_Å": {"H79–C82": 2.26, "Co81–Si55": 2.32, "Si55–H79": 1.92, "Co81–C82": 2.04, "Co81–C83": 2.28, "Co81–C84": 2.95, "Co81–C85": 2.94, "Co81–C86": 2.28}, "other_bonds_since_the_reactants": "H79–Co81 formed"}, {"state": "saddle 2", "is": "a saddle", "energy_eV": 0.9, "lengths_Å": {"H79–C82": 1.44, "Co81–Si55": 2.32, "Si55–H79": 2.57, "Co81–C82": 2.0, "Co81–C83": 2.33, "Co81–C84": 3.01, "Co81–C85": 2.95, "Co81–C86": 2.22}, "angles_deg": {"Si55–H79–C82": 131, "Co81–C82–H79": 49, "H79–Si55–Co81": 35, "C82–Co81–Si55": 117, "C83–Co81–Si55": 106, "C84–Co81–Si55": 127, "C85–Co81–Si55": 153, "C86–Co81–Si55": 156}, "imaginary_wavenumber_per_cm": 499, "bonded_neighbours_Å": {"Si55": "Co81 2.32, Si42 2.37, Si47 2.38, Si54 2.42", "H79": "Co81 1.50", "Co81": "H79 1.50, C94 1.73, C92 1.78, C82 2.00, C86 2.22, C83 2.33, Si55 2.32", "C82": "H87 1.09, C86 1.45, C83 1.45, Co81 2.00", "C83": "H88 1.08, C84 1.44, C82 1.45, Co81 2.33", "C84": "H89 1.08, C85 1.37, C83 1.44", "C85": "H90 1.08, C84 1.37, C86 1.44", "C86": "H91 1.08, C85 1.44, C82 1.45, Co81 2.22"}, "loewdin_charges_e": {"Si55": -0.01, "H79": 0.05, "Co81": 0.75, "C82": -0.21, "C83": -0.19, "C84": -0.15, "C85": -0.12, "C86": -0.24, "mean of all atoms": 0.04}, "gap_eV": {"r²SCAN+rVV10": 1.48, "HSE06-D3(BJ)": 2.09}, "dipole_e_Å": 0.34}, {"state": "the path's end", "is": "a minimum", "energy_eV": -0.71, "lengths_Å": {"H79–C82": 1.09, "Co81–Si55": 2.33, "Si55–H79": 4.65, "Co81–C82": 2.62, "Co81–C83": 2.08, "Co81–C84": 2.02, "Co81–C85": 2.05, "Co81–C86": 2.15}, "bonded_neighbours_Å": {"Si55": "Co81 2.33, Si42 2.38, Si47 2.39, Si54 2.43", "H79": "C82 1.09", "Co81": "C92 1.74, C94 1.75, C84 2.02, C85 2.05, C83 2.08, C86 2.15, Si55 2.33", "C82": "H79 1.09, H87 1.10, C86 1.52, C83 1.52", "C83": "H88 1.08, C84 1.42, C82 1.52, Co81 2.08", "C84": "H89 1.08, C83 1.42, C85 1.43, Co81 2.02", "C85": "H90 1.08, C86 1.41, C84 1.43, Co81 2.05", "C86": "H91 1.08, C85 1.41, C82 1.52, Co81 2.15"}, "loewdin_charges_e": {"Si55": 0.01, "H79": 0.2, "Co81": 0.79, "C82": -0.26, "C83": -0.22, "C84": -0.18, "C85": -0.15, "C86": -0.2, "mean of all atoms": 0.04}, "gap_eV": {"r²SCAN+rVV10": 1.67, "HSE06-D3(BJ)": 2.1}, "dipole_e_Å": 0.51}, {"state": "the surface after the step", "is": "a minimum", "lengths_Å": {"Co81–Si55": 2.25}, "stiff_vibrations_per_cm": [2175], "bonded_neighbours_Å": {"Si55": "Co81 2.25, Si47 2.36, Si42 2.38, Si54 2.40", "Co81": "H80 1.61, C94 1.74, C92 1.76, Si55 2.25, Si56 2.28, Si47 2.38"}, "loewdin_charges_e": {"Si55": 0.06, "Co81": 0.61, "mean of all atoms": 0.04}, "gap_eV": {"r²SCAN+rVV10": 1.25, "HSE06-D3(BJ)": 1.75}, "band_edges_from_the_vacuum_eV": {"r²SCAN+rVV10": {"highest_filled": -5.6, "lowest_empty": -4.34}, "HSE06-D3(BJ)": {"highest_filled": -5.8, "lowest_empty": -4.05}}, "dipole_e_Å": -0.23, "other_bonds_since_the_reactants": "Si47–Co81, Si56–Co81 and H80–Co81 formed"}, {"state": "the leaving gas", "is": "a molecule of C₅H₆", "lengths_Å": {"H79–C82": 1.1}, "bonded_neighbours_Å": {"H79": "C82 1.10", "C82": "H79 1.10, H87 1.10, C83 1.50, C86 1.50", "C83": "H88 1.08, C84 1.35, C82 1.50", "C84": "H89 1.08, C83 1.35, C85 1.46", "C85": "H90 1.08, C86 1.35, C84 1.46", "C86": "H91 1.08, C85 1.35, C82 1.50"}, "loewdin_charges_e": {"H79": 0.23, "C82": -0.28, "C83": -0.14, "C84": -0.14, "C85": -0.14, "C86": -0.14, "mean of all atoms": 0.04}, "homo_lumo_gap_eV": {"r²SCAN+rVV10": 4.15, "HSE06-D3(BJ)": 5.0}}]}, "structures": {"about": "Positions in Å of the reacting groups and the atoms that hold them, with the vacuum along +z. The slab is periodic in its plane, so two bonded atoms may be printed a cell apart. The minima and saddles are r²SCAN+rVV10's.", "the path's start": "Si42 6.87 9.43 13.72; Si47 9.59 12.16 13.71; Si54 10.35 8.67 14.95; Si55 8.65 10.37 14.93; H79 8.26 10.76 16.31; Co81 8.43 10.43 19.13; C82 10.30 11.22 18.61; C83 9.40 12.26 18.83; C84 8.90 12.14 20.18; C85 9.54 11.03 20.80; C86 10.37 10.43 19.81; H87 10.83 11.01 17.69; H88 9.09 13.02 18.12; H89 8.18 12.78 20.64; H90 9.39 10.68 21.80; H91 10.96 9.54 19.94; C92 6.76 10.71 18.84; O93 5.64 10.89 18.64; C94 8.31 8.80 18.62; O95 8.23 7.71 18.25", "saddle 1": "Si42 6.88 9.43 13.72; Si47 9.58 12.15 13.74; Si54 10.36 8.67 14.97; Si55 8.64 10.37 14.98; H79 7.91 11.06 16.22; Co81 8.25 10.58 17.72; C82 10.09 11.36 17.98; C83 9.21 12.42 18.34; C84 8.90 12.28 19.77; C85 9.35 11.07 20.18; C86 9.98 10.41 19.03; H87 10.72 11.29 17.11; H88 9.06 13.32 17.77; H89 8.32 12.98 20.35; H90 9.21 10.61 21.15; H91 10.51 9.47 19.07; C92 6.64 11.02 18.26; O93 5.57 11.25 18.60; C94 8.04 8.88 17.77; O95 7.94 7.74 17.92", "saddle 2": "Si42 6.90 9.44 13.75; Si47 9.57 12.14 13.76; Si54 10.38 8.66 14.92; Si55 8.65 10.37 15.06; H79 9.59 11.18 17.31; Co81 8.11 10.92 17.25; C82 9.24 12.31 18.14; C83 8.37 13.22 17.41; C84 7.31 13.63 18.28; C85 7.32 12.80 19.37; C86 8.40 11.86 19.24; H87 10.31 12.44 18.21; H88 8.67 13.73 16.50; H89 6.57 14.37 18.04; H90 6.59 12.78 20.17; H91 8.74 11.20 20.02; C92 6.35 11.03 17.04; O93 5.22 11.02 16.87; C94 8.31 9.23 17.56; O95 8.38 8.12 17.87", "the path's end": "Si42 6.90 9.43 13.73; Si47 9.55 12.14 13.78; Si54 10.35 8.68 14.95; Si55 8.61 10.37 15.09; H79 9.89 10.08 19.55; Co81 7.99 10.72 17.31; C82 9.60 11.10 19.35; C83 9.82 11.52 17.91; C84 8.87 12.52 17.57; C85 7.78 12.38 18.49; C86 8.10 11.33 19.36; H87 10.12 11.75 20.07; H88 10.76 11.39 17.39; H89 8.93 13.24 16.76; H90 6.86 12.95 18.46; H91 7.43 10.98 20.14; C92 6.35 10.81 16.72; O93 5.25 10.82 16.40; C94 8.23 9.04 17.72; O95 8.35 7.94 18.01"}, "notes_on_the_results": {"doubts": ["Si55–H79 parted between intermediate 1 and intermediate 2, where no saddle was located, so the saddles given are those of other parts of the step."]}, "run_times": ["search for the step's paths with the learned potential PET-MAD and D3(BJ) (95 atoms): 3,905 s on 16 vCPUs (AMD EPYC).", "first guesses at the step's saddles with the learned potential PET-MAD and D3(BJ) (95 atoms): 356 s on 16 vCPUs (AMD EPYC).", "searches for saddles and their ends with a learned potential, and not DFT, 3 runs (95 atoms): 5 to 279 s each on one shared H100.", "turning groups about their bonds, with no energies: 2 s on 4 vCPUs (AMD EPYC).", "relaxations with a learned potential, and not DFT, 2 runs (84 to 95 atoms): 25 to 34 s each on one shared H100.", "checks of the proposed structures with the learned potential PET-MAD and D3(BJ), 2 runs (95 atoms): 78 to 395 s each on 8 vCPUs (AMD EPYC, Intel Xeon).", "r²SCAN+rVV10 relaxation in our DFT code, with the learned potential PET-MAD choosing the steps, 11 runs (80 to 95 atoms): 29 to 719 s each on 16 vCPUs (AMD EPYC, Intel Xeon).", "r²SCAN+rVV10 single point in our DFT code, with a search for lower electronic states, 14 runs (80 to 95 atoms): 55 to 734 s each on 16 vCPUs (AMD EPYC, AMD EPYC 9755, Intel Xeon).", "r²SCAN+rVV10 relaxation of a molecule in our DFT code, with the learned potential PET-MAD choosing the steps, 4 runs (11 to 15 atoms): 18 to 126 s each on 8 vCPUs (AMD EPYC, Intel Xeon).", "r²SCAN+rVV10 single point of a molecule in our DFT code, with a search for lower electronic states, 3 runs (11 to 15 atoms): 28 to 75 s each on 8 vCPUs (AMD EPYC, Intel Xeon).", "r²SCAN+rVV10 search for saddles and their ends in our DFT code, with the learned potential PET-MAD choosing the steps (95 atoms): 2,147 s on 16 vCPUs (AMD EPYC).", "search for the lowest product with the learned potential PET-MAD and D3(BJ) (95 atoms): 284 s on 16 vCPUs (AMD EPYC).", "rev-vdW-DF2 single point of a molecule in our DFT code, with a search for lower electronic states, 2 runs (11 to 15 atoms): 24 to 26 s each on 8 vCPUs (AMD EPYC, Intel Xeon).", "RPBE single point of a molecule in our DFT code, with a search for lower electronic states, 2 runs (11 to 15 atoms): 14 to 24 s each on 8 vCPUs (AMD EPYC).", "HSE06-D3(BJ) single point of a molecule in our DFT code, with a search for lower electronic states (15 atoms): 13 s on one H100.", "HSE06-D3(BJ) single point of a molecule in our DFT code, with a search for lower electronic states (11 atoms): 32 s on 8 vCPUs (AMD EPYC).", "rev-vdW-DF2 single point in our DFT code, with a search for lower electronic states (80 atoms): 41 s on 16 vCPUs (AMD EPYC).", "RPBE single point in our DFT code, with a search for lower electronic states (80 atoms): 24 s on 16 vCPUs (AMD EPYC).", "HSE06-D3(BJ) single point in our DFT code, with a search for lower electronic states (80 atoms): 13 s on one H200.", "rev-vdW-DF2 single points on 5 structures in our DFT code, with a search for lower electronic states (95 atoms): 571 s on 16 vCPUs (Intel Xeon 6975P-C).", "RPBE single points on 5 structures in our DFT code, with a search for lower electronic states (95 atoms): 277 s on 16 vCPUs (AMD EPYC).", "HSE06-D3(BJ) single points on 5 structures in our DFT code, with a search for lower electronic states (95 atoms): 124 s on one H100.", "r²SCAN+rVV10 force constants by finite differences in our DFT code, 6 runs (80 to 95 atoms): 297 to 1,813 s each on 16 vCPUs (AMD EPYC, AMD EPYC 9755, Intel Xeon, Intel Xeon 6975P-C).", "r²SCAN+rVV10 force constants by finite differences in our DFT code, 2 runs (11 to 15 atoms): 240 to 421 s each on 8 vCPUs (AMD EPYC, Intel Xeon).", "single points of a molecule or a capped cluster in HSE06-D3(BJ), ωB97M-V, r²SCAN+rVV10, in a triple-zeta basis, in our DFT code, 4 runs (11 to 32 atoms): 8 to 150 s each on 8 vCPUs (AMD EPYC 9755).", "single points of a molecule or a capped cluster in HSE06-D3(BJ), ωB97M-V, r²SCAN+rVV10, in a triple-zeta basis, in our DFT code, 3 runs (43 atoms): 116 to 124 s each on 16 vCPUs (Intel Xeon, Intel Xeon 6975P-C)."]}